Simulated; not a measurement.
{"formula": "LaGaSe2", "space_group": "Cm", "property": "large polarons", "method": {"name": "r²SCAN+rVV10, by Fröhlich's model and Feynman's solution of it, from the band masses, the Born charges and the vibrations at Γ, with the response to a field in r²SCAN", "program": "dft", "known_error": "In our tests on six simple semiconductors and halides, the electrons' coupling lay within 20% of the value that follows from measurements in five (listed by Devreese, arXiv:cond-mat/0004497) and was half of it in CuCl (whose measured phonon we took from memory), and holes, edges of d or f bands and compounds of Pb, Bi or Po weren't tested."}, "notes": ["Spin–orbit coupling is left out. Where an edge is made of the levels of Se, other than s levels, it can change that carrier's mass severalfold, and the other values change with the mass.", "Masses are in electron masses, at the polar phonons' energy from each band edge, and α is the Fröhlich coupling. The model leaves out short-range forces, which can trap a carrier whatever its α.", "Here k is in the reciprocal vectors of the cell that is given."], "caution": "Some of these results are doubtful; see the notes after them.", "structure": {"cell": {"a": 8.378, "b": 8.583, "c": 5.889, "beta": 110.98}, "sites": [["La", "4b", 0, 0.2485, 0], ["Ga", "2a", 0.0628, 0, 0.4199], ["Ga", "2a", 0.6527, 0, 0.413], ["Se", "2a", 0.2163, 0, 0.8639], ["Se", "2a", 0.7129, 0, 0.8549], ["Se", "4b", 0.3564, 0.2606, 0.4234]], "relaxed_in": "r²SCAN+rVV10", "starting_structure": "a calculated one from the Alexandria database"}, "values": {"electron_frohlich_coupling": 0.82, "electron_polaron_binding_meV": 18, "electron_polaron_mass_m_e": 0.67, "hole_frohlich_coupling": 0.642, "hole_polaron_binding_meV": 14, "hole_polaron_mass_m_e": 0.41, "mean_longitudinal_polar_phonon_meV": 22}, "ground_state": {"method": "r²SCAN+rVV10", "program": "dft", "energy_above_hull_meV_per_atom": 31, "magnetic_order": "none"}, "notes_on_the_results": {"notes": ["ε∞ is 11.53 and ε₀ is 22.0, and 1/ε∞ − 1/ε₀, as a mean over directions, is 0.0410. The longitudinal polar modes that screen most lie between 14 and 29 meV.", "Electrons, at a point near k = (0.01, 0, −0.39): the conductivity mass is 0.56, and α uses ⟨√m⟩² = 0.64. Summed over the polar modes, α is 0.82, and with a mean phonon of 22 meV the length √(ħ/2mω) is 16.5 Å. The polaron is bound by 18.1 meV, and its mass is 0.67. With the band's anisotropy, the coupling is taken to add to the polaron's mass as α = 0.99 would in a round band. By direction and band, the masses run from about 0.33 to 2.2 or more, so one mass stands for them only roughly. Another valley at a point near k = (0, 0, 0.19), 0.11 eV further from the gap, is left out.", "Holes, at the zone-boundary point k = (1, 0, −0.5): the conductivity mass is 0.37, and α uses ⟨√m⟩² = 0.37. Summed over the polar modes, α is 0.64, and with a mean phonon of 22 meV the length √(ħ/2mω) is 21.7 Å. The polaron is bound by 14.0 meV, and its mass is 0.41.", "With so narrow a calculated gap, ε∞ and a light band's mass can be far off, and the polarons' values with them.", "The remaining notes are on the crystal's structure and ground state.", "At its size, the gap in r²SCAN+rVV10 is typically 20 to 40% too narrow, by our tests, and can be under half the real one."]}, "run_times": {"this_property": ["r²SCAN+rVV10 finite-difference Γ-point phonons with their ground state (8 atoms, 120 k-points): 1.8 min on 16 vCPUs (AMD EPYC).", "r²SCAN DFPT permittivity and Born charges with their ground state (8 atoms, 120 k-points, further k-points of its own for the field's response): 62 s on 16 vCPUs (AMD EPYC).", "r²SCAN+rVV10 single point with band energies, 2 runs (8 atoms, 120 k-points): 15 s (bands at 105 k-points) and 21 s (bands at 196 k-points) on 16 vCPUs (AMD EPYC).", "r²SCAN+rVV10 single point with band energies, 3 runs (8 atoms, 120 k-points): from 16 s (bands at 9 k-points) to 20 s (bands at 10 k-points) on 4 vCPUs (AMD EPYC), summing to 53 s.", "Together these used 58 vCPU-minutes."]}}